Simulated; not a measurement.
{"formula": "Al2VCl8", "space_group": "C2/c", "property": "magnetic ordering temperature, exchange couplings and magnons", "method": {"name": "r²SCAN+U+rVV10 (U = 1 eV on V) fit to collinear orders' energies, with a classical Monte Carlo", "program": "The DFT code and UppASD 6.0.2", "known_error": "On oxides and fluorides with a U it was mostly too low, and came within a quarter of the measured ordering temperature for 7 of 9 in our first test but only 1 of 11 in a second, where it gave 0.1 to 2 times the measured one, and it was far too high for a ferromagnetic iodide."}, "notes": ["These values belong to the calculated collinear order, which may well not be the real one, and another order would have others.", "The couplings are from the energies of collinear orders, with the relaxed crystal held. 15 runs were made, in cells of up to 44 atoms. The k-meshes have 9 to 18 points.", "The model leaves out anisotropy, which can hold a collinear order against a small gain.", "The Curie–Weiss temperature is much rougher than an ordering temperature, and can have the wrong sign where couplings compete.", "A coupling's neighbours are the number of such pairs that an atom of its first site has, on average.", "With the same couplings, quantum spins S would have mean-field and Curie–Weiss temperatures (S + 1)/S times as large as these classical ones.", "With a U the couplings and magnons may still be too strong. Classical spins order too low, which can hide that in the temperature.", "The remaining notes are on the crystal's structure and ground state.", "In our tests on five chlorides and bromides, the gap in r²SCAN with a U was up to 1.5 eV too narrow.", "r²SCAN+U+rVV10 can choose the wrong magnetic order, or give one to a crystal that really has none."], "caution": "Some of these results are doubtful; see the notes after them.", "structure": {"cell": {"a": 16.888, "b": 7.51, "c": 11.634, "beta": 131.62}, "sites": [["Al", "8f", 0.0897, 0.2549, 0.0351], ["V", "4e", 0, 1.0091, 0.25], ["Cl", "8f", 0.0703, 0.2282, 0.6873], ["Cl", "8f", 0.0884, 0.251, 0.2203], ["Cl", "8f", 0.1598, 0.015, 0.03], ["Cl", "8f", 0.164, 0.4888, 0.0511]], "relaxed_in": "r²SCAN+U+rVV10 (U = 1 eV on V)", "starting_structure": "a calculated one from the Materials Project"}, "values": {"neel_temperature_K": null, "mean_field_temperature_K": null, "curie_weiss_temperature_K": -2.1, "model_keeps_the_order": false, "magnon_bandwidth_meV": null, "mean_spins_with_what_they_induce_μB": {"V": 3.0}, "chief_couplings": [{"pair": "V–V", "distance_Å": 5.82, "neighbours": 2, "spins": "opposed", "J_meV": -0.2}, {"pair": "V–V", "distance_Å": 7.28, "neighbours": 2, "spins": "opposed", "J_meV": -0.03}, {"pair": "V–V", "distance_Å": 7.42, "neighbours": 2, "spins": "opposed", "J_meV": -0.02}, {"pair": "V–V", "distance_Å": 7.51, "neighbours": 2, "spins": "parallel", "J_meV": -0.03}, {"pair": "V–V", "distance_Å": 9.24, "neighbours": 4, "spins": "parallel", "J_meV": 0.0}, {"pair": "V–V", "distance_Å": 9.39, "neighbours": 2, "spins": "opposed", "J_meV": 0.0}]}, "ground_state": {"method": "r²SCAN+U+rVV10", "program": "dft", "energy_above_hull_meV_per_atom": 24, "magnetic_order": "antiferromagnetic", "kind_of_order_is_decided_in_this_method": false}, "notes_on_the_results": {"notes": ["They are fitted to E = −Σ J e·e over pairs of unit vectors, so a positive J favours parallel spins. There are 6 couplings, out to 9.4 Å, which take in those of longer bonds. The fit misses the energies by 0.00 meV per spin, where those energies span 0.50 meV per spin.", "All of one atom's couplings add up to: V +0.42 meV. In such a sum each counts as positive where it favours this order. In the model, parallel spins lie 0.48 meV per spin above this order, with the structure held.", "Cooled in UppASD, the model ends in a spiral or canted state, 0.03 meV per spin below this order. That gain is 11.9% of the cooled state's energy. In that state the V–V pairs at 7.28 Å that are opposed in this order have a mean cosine of −0.38, and the V–V pairs at 7.51 Å that are parallel in this order have a mean cosine of −0.77.", "In a classical Monte Carlo (UppASD) the cooled state orders at 0.76 K, against 1.8 K in mean field. Since that state isn't the collinear order that was calculated, neither of its temperatures is given as a value.", "The remaining notes are on the crystal's structure and ground state.", "The magnetic order is undecided, since the lowest states are too close to rank with confidence.", "The gap depends on the order: in r²SCAN+U+rVV10 and on the same k-points, another state, with a net moment of 3.0 μB per formula unit, has a gap that is 0.07 eV narrower."]}, "run_times": {"this_property": ["r²SCAN+U+rVV10 single point, 15 runs (spin-polarised): from 11 s (22 atoms, 18 k-points) to 21 s (44 atoms, 12 k-points) on 16 vCPUs (AMD EPYC), summing to 3.9 min.", "UppASD, classical Heisenberg Monte Carlo temperature scan with the model's ground state (2 spins and 14 couplings per cell, supercells of some thousands of spins): 53 s on 16 vCPUs (AMD EPYC).", "Together these used 77 vCPU-minutes."]}}